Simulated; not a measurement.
{"step": "cyclo[C(CF3)CHC(CF3)OSiHO]* → SiHOC(CF3)(CHC(CF3)(O))*", "face": "Ir(211)", "about": "Part of a network of reactions for the thermal atomic layer deposition of Ir on itself. The slab was cut from the crystal at rev-vdW-DF2's lattice (a = 3.859 Å), and is 8.5 Å thick, with its lowest 50% of atoms held. It has (111) terraces three atoms wide, between (100) steps. In rev-vdW-DF2's tests of this slab with Cl, CO and an adatom, a finer k-mesh than the energies' moved an energy of adsorption by up to 0.008 eV (0.4%), a wider cell (where the site was the same) by 0.009 eV (0.5%), and more held layers by 0.02 eV (1.2%), where the percentages are of those energies' mean size.", "method": "Plane-wave PAW DFT in our DFT code. rev-vdW-DF2 made the structures and vibrations, from starts that learned potentials proposed, and r²SCAN+rVV10, optB88-vdW and RPBE are single points on those structures. optB88-vdW is close kin to rev-vdW-DF2, so their agreement shows little, and RPBE has no dispersion, so it binds large fragments too weakly. A star marks what is adsorbed. Each fragment is alone in its cell on a clean face, where a film that grows is crowded and rough. Energies are electronic, with no zero-point energy unless they say so. The slab is Ir120, with its lowest 60 atoms held, in a cell of 1.82 nm² by 25 Å, with a dipole correction. Its k-mesh is 2×2 shifted for structures and 2×2 shifted for energies, which are extrapolated from a Gaussian smearing of 0.2 eV. Each energy had a search for lower electronic states. rev-vdW-DF2's also tested for a magnet, and the other methods have spin only where it found one. Wavenumbers are with the slab held still, so by the reduced mass the stretch of a bond to one of its atoms is too low, by up to about half where that atom is much the lighter. Reactants and products are each at their lowest found, and apart, from runs that aren't among those timed here. Atoms count as bonded within 1.22 times the sum of their covalent radii plus 0.1 Å, and hollows of different stacking aren't told apart.", "search": "The learned potential PET-MAD began 18 scans and 40 guesses with the bonds half made, and refined the lowest, which it also tried at 24 other places. Another learned potential climbed from 32 copies of the lowest tops. DFT tried 1 of the lowest paths, and a lower one may exist. Moves between sites and conformers are taken to be faster than the step. One calculator jumped between all these structures, which is the likely cause of any warning on its trajectory's energy.", "known_errors": ["Against 15 barriers of small molecules on Ru, Rh, Ir and NiAl, derived from measurements (three are those of functionals that match molecular beams, one of them RPBE), the mean absolute error was 0.41 eV (46% of the mean size) in rev-vdW-DF2, 0.50 (55%) in r²SCAN+rVV10, 0.35 (39%) in optB88-vdW and 0.16 (18%) in RPBE. On average rev-vdW-DF2 put the 7 from the gas 0.56 eV (77%) too low, the 5 splittings on the surface 0.29 eV (31%) too low and the 3 recombinations 0.28 eV (22%) too high. In rev-vdW-DF2, 29 differences between them of over 0.2 eV (0.87 on average) were 58% off, and 86% had the right sign. So rev-vdW-DF2 missed our pass mark (0.2 eV and 25%, with differences under 50% off and 85% right in sign). RPBE met it. Trends between faces are barely tested. No measured case had a halogen, a precursor or a large ligand, or was on Mo or a silicide.", "A random 162 steps were searched again on PET-MAD alone, about three times as hard and from another seed. In rev-vdW-DF2 its top was over 0.1 eV lower (about 14% of a typical barrier) in 24, and that much higher in 11. Only 10 of the lower ones were converged saddles that lead to the products, and those were at most 0.5 eV lower.", "As a test of the program alone, VASP made r²SCAN+rVV10 single points on the same structures for 1099 steps of smaller fragments without spin. Its barriers differed from our DFT code's by a mean 0.004 eV (0.6% of their mean size), and by at most 0.03."], "outcome": "The top is a saddle that was converged on DFT's forces, with a negative curvature along its mode. DFT relaxations from its two sides gave the structures before and after it. Those could stop at 0.05 eV/Å, so either may be a shelf and no true minimum.", "top_above_the_reactants_eV": {"rev-vdW-DF2": 0.66, "r²SCAN+rVV10": 0.69, "optB88-vdW": 0.72, "RPBE": 0.75, "range": "0.09 eV, 13% of their mean size (0.06 eV without RPBE)"}, "reaction_energy_eV": {"rev-vdW-DF2": 0.47, "r²SCAN+rVV10": 0.4, "optB88-vdW": 0.62, "RPBE": 0.69, "range": "0.29 eV, 53% of their mean size (0.22 eV without RPBE)", "signs": "agree"}, "rates": {"about": "By transition-state theory, at kT/h over the highest in free energy of the top and the two sides, with no tunnelling, diffusion or count of equivalent paths. Where two fragments meet, a constant is per site, and is to be multiplied by both coverages. The adsorbate's atoms vibrate harmonically on a rigid slab, with imaginary modes and those under 50 cm⁻¹ raised to that, which understates the entropy of what is loosely bound.", "°C": [200, 300, 400], "forward": {"rev-vdW-DF2_zero_point_change_to_the_top_eV": -0.03, "rev-vdW-DF2_prefactor_over_the_top_at_300_°C_per_s": "5.2e+12", "log10_rate_constant_per_s": {"rev-vdW-DF2": [6.0, 7.3, 8.1], "r²SCAN+rVV10": [5.7, 6.9, 7.8], "optB88-vdW": [5.3, 6.6, 7.6], "RPBE": [5.0, 6.4, 7.4], "range": [1.0, 0.9, 0.7], "range_without_RPBE": [0.7, 0.7, 0.5]}}, "backward": {"rev-vdW-DF2_zero_point_change_to_the_top_eV": 0.04, "rev-vdW-DF2_prefactor_over_the_top_at_300_°C_per_s": "1.8e+12", "log10_rate_constant_per_s": {"rev-vdW-DF2": [9.8, 10.2, 10.5], "r²SCAN+rVV10": [8.8, 9.4, 9.8], "optB88-vdW": [10.7, 10.9, 11.1], "RPBE": [11.1, 11.3, 11.4], "range": [2.3, 1.9, 1.6], "range_without_RPBE": [1.9, 1.5, 1.3]}}}, "in_rev-vdW-DF2": {"apart": {"cyclo[C(CF3)CHC(CF3)OSiHO]*": "C to 1 Ir (×2); C to 2 Ir; Si to 1 Ir", "SiHOC(CF3)(CHC(CF3)(O))*": "O to 1 Ir (×2); C to 1 Ir (×3); Si to 5 Ir"}, "along_the_path": {"before": {"eV_against_the_top_on_the_structures_mesh": -0.33, "parting_O13–Si14_Å": 1.71, "bonded": "C to 1 Ir (×2); C to 2 Ir; Si to 2 Ir"}, "top": {"eV_against_the_top_on_the_structures_mesh": 0.0, "parting_O13–Si14_Å": 2.21, "bonded": "C to 1 Ir (×3); O to 1 Ir; Si to 2 Ir"}, "after": {"eV_against_the_top_on_the_structures_mesh": -0.07, "parting_O13–Si14_Å": 2.88, "bonded": "C to 1 Ir (×3); O to 1 Ir; Si to 2 Ir"}}, "at_the_top": {"bonds_to_the_slab_Å": {"C5–Ir(s)": [2.14], "C6–Ir(s)": [2.16], "C8–Ir(s)": [2.12], "O13–Ir(s)": [2.09], "Si14–Ir(s)": [2.4, 2.48]}, "own_bonds_Å": {"F1–C2": 1.37, "C2–F3": 1.34, "C2–F4": 1.35, "C2–C5": 1.53, "C5–C6": 1.45, "C6–C8": 1.47, "C8–C9": 1.53, "C9–F10": 1.35, "C9–F11": 1.34, "C9–F12": 1.36, "C8–O13": 1.36, "O13–Si14": 2.21, "Si14–H15": 1.49, "C5–O16": 1.37, "Si14–O16": 1.69}, "bader_charge_e": 0.13, "bader_charges_e": {"F1": -0.63, "C2": 1.75, "F3": -0.64, "F4": -0.61, "C5": 0.52, "C6": -0.09, "C8": 0.51, "C9": 1.77, "F10": -0.63, "F11": -0.63, "F12": -0.61, "O13": -1.01, "Si14": 2.25, "O16": -1.32}, "work_function_eV": {"clean": 5.53, "with_it": 5.64}, "d_band_centre_of_the_bonded_atoms_when_clean_eV": -2.08, "largest_move_of_a_slab_atom_Å": 0.14, "wavenumbers_cm-1": "74i 48 51 62 67 75 80 116 140 199 210 214 252 280 294 313 352 383 400 430 458 477 515 533 545 604 628 642 671 710 726 771 784 818 883 1001 1015 1062 1072 1101 1116 1189 1215 1239 1257 1385 2153 3070", "structure_Å": "F1 0.00 0.00 2.78; C2 0.95 0.98 2.72; F3 2.07 0.45 2.22; F4 1.20 1.35 4.00; C5 0.47 2.20 1.92; C6 -0.91 2.61 2.12; H7 -1.57 1.94 2.68; C8 -1.27 4.04 2.10; C9 -2.41 4.46 3.03; F10 -3.51 3.69 2.81; F11 -2.76 5.75 2.88; F12 -2.04 4.28 4.32; O13 -0.31 4.98 1.91; Si14 1.66 4.54 1.01; H15 2.12 5.52 2.02; O16 1.51 3.09 1.87; Ir(s) -0.62 1.93 0.09; Ir(s) -1.28 4.69 0.09; Ir(s) 1.01 5.11 -1.23; Ir(s) 3.48 4.19 -0.63"}}, "run_times": ["a search for a fragment's poses with the learned potential PET-MAD (136 atoms): 1,353 s on 16 vCPUs (AMD EPYC).", "a search for a step's saddles with the learned potential PET-MAD (136 atoms): 3,937 s on 16 vCPUs (Intel Xeon).", "rev-vdW-DF2 search for a saddle and its ends in our DFT code, with the learned potential PET-MAD choosing the steps (136 atoms): 1,345 s on 16 vCPUs (AMD EPYC).", "rev-vdW-DF2 relaxation of a slab in our DFT code (120 atoms): 117 s on 16 vCPUs (AMD EPYC).", "rev-vdW-DF2 single point on a slab in our DFT code, with a search for lower electronic states, 3 runs (120 to 136 atoms): 74 to 692 s each on 16 vCPUs (AMD EPYC, Intel Xeon).", "r²SCAN+rVV10 single point on a slab in our DFT code, with a search for lower electronic states, 2 runs (120 to 136 atoms): 294 to 578 s each on 16 vCPUs (AMD EPYC, Intel Xeon).", "optB88-vdW single point on a slab in our DFT code, with a search for lower electronic states, 2 runs (120 to 136 atoms): 106 to 138 s each on 16 vCPUs (AMD EPYC, Intel Xeon).", "RPBE single point on a slab in our DFT code, with a search for lower electronic states, 2 runs (120 to 136 atoms): 81 to 160 s each on 16 vCPUs (AMD EPYC, Intel Xeon).", "searches for saddles and their ends with a learned potential, and not DFT (136 atoms): 47 s on one shared H100.", "rev-vdW-DF2 force constants of an adsorbate by finite differences in our DFT code, 3 runs (136 atoms): 1,410 to 2,398 s each on 16 vCPUs (AMD EPYC, Intel Xeon)."]}